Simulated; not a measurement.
{"formula": "Ca3LaFe4O12", "space_group": "Pm", "property": "band gap", "method": {"name": "HSE06, without phonons or spin–orbit coupling", "program": "dft", "known_error": "In our tests on 44 magnetic insulators of 3d metals, HSE06 missed the measured gap, mostly an edge of absorption, by 0.7 eV on average, and was usually too wide."}, "notes": ["HSE06 can hold up moments and open a false gap in a compound that is really a metal, as many with one d electron or a mixed valence are.", "The remaining notes are on the crystal's structure and ground state.", "r²SCAN+U can choose the wrong magnetic order, or give one to a crystal that really has none."], "caution": "The crystal's structure or ground state is in some doubt; see the notes after the results.", "values": {"band_gap_eV": 0.4, "gap_type": null, "least_direct_gap_eV": null, "sizes_of_the_largest_moments_within_atomic_spheres_μB": {"Fe": 3.79, "O": 0.11}}, "structure": {"cell": {"a": 5.378, "b": 7.658, "c": 5.4, "beta": 90.1}, "sites": [["Ca", "1a", 0, 0, 0], ["Ca", "1a", 0.4845, 0, 0.4948], ["Ca", "1b", 0.506, 0.5, 0.4247], ["La", "1b", 0.9928, 0.5, 0.9355], ["Fe", "2c", 0.4959, 0.2434, 0.9608], ["Fe", "2c", 0.9943, 0.2437, 0.4616], ["O", "1a", 0.5665, 0, 0.9382], ["O", "1a", 0.915, 0, 0.4478], ["O", "1b", 0.0652, 0.5, 0.461], ["O", "1b", 0.4414, 0.5, 0.9752], ["O", "2c", 0.2041, 0.2148, 0.743], ["O", "2c", 0.2707, 0.2122, 0.2457], ["O", "2c", 0.7179, 0.2914, 0.674], ["O", "2c", 0.7793, 0.281, 0.1831]], "relaxed_in": "r²SCAN+U (U = 2.5 eV on Fe)", "starting_structure": "a guess, made by putting other elements into another crystal's structure, and relaxing or resizing it with learned potentials"}, "ground_state": {"method": "r²SCAN+U", "program": "dft", "energy_above_hull_meV_per_atom": 1, "band_gap_eV": 0.0, "magnetic_order": "antiferromagnetic", "kind_of_order_is_decided_in_this_method": false}, "notes_on_the_results": {"notes": ["Whether the gap is direct is left open, since the calculated cell, of 40 atoms, is nearly 4 copies of a smaller one, whose bands it folds together.", "The remaining notes are on the crystal's structure and ground state.", "The magnetic order is undecided, since the lowest states are too close to rank with confidence.", "The crystal comes out as a metal with its U, which suits insulators: a U favours moments, and an order of charges or orbitals that would open a gap can be missed."]}, "run_times": {"this_property": ["HSE06 single point with band energies, 3 runs (40 atoms, 36 k-points, bands at 5 k-points, spin-polarised): 1.9 to 2.3 min each on 32 vCPUs (AMD EPYC), summing to 6.6 min.", "PBEsol+U single point, 6 runs (40 atoms, 9 k-points, spin-polarised): 20 to 36 s each on 4 vCPUs (AMD EPYC), summing to 2.5 min.", "PBEsol+U search for the lowest filling of the orbitals (40 atoms, 9 k-points, spin-polarised, light settings): 43 s on 4 vCPUs (AMD EPYC).", "Together these used 3.7 vCPU-hours."]}}